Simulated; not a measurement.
{"formula": "HfZrMnRu", "space_group": "P4mm", "property": "plasma frequency and Fermi velocity", "method": {"name": "r²SCAN", "program": "The DFT code and BoltzTraP2 26.3.1", "known_error": "In our tests on 28 metals, its plasma frequencies missed the measured ones by 13% in the median and were mostly too high, most of all in the magnets Fe and FeSn, at 1.7 and 2.6 times the measured."}, "notes": ["BoltzTraP2 interpolated the bands from 264 irreducible k-points. The sums over the Fermi surface are at 300 K, without spin–orbit coupling. The plasma frequency is Drude's, unscreened. All electrons are taken to have one mean free path λ, which isn't calculated. Correlations that make electrons heavier are left out.", "These are the figures of the magnetic order that is given, and can change much with that order.", "The remaining notes are on the crystal's structure and ground state.", "r²SCAN can give a metal moments that are too large, or that the real one lacks, and can choose the wrong order."], "structure": {"cell": {"a": 3.222, "c": 6.735}, "sites": [["Hf", "1a", 0, 0, 0], ["Zr", "1a", 0, 0, 0.5151], ["Mn", "1b", 0.5, 0.5, 0.2545], ["Ru", "1b", 0.5, 0.5, 0.7624]], "relaxed_in": "r²SCAN", "starting_structure": "a calculated one from the Alexandria database"}, "values": {"plasma_frequency_eV": 4.65, "rms_fermi_velocity_1e5_m_per_s": 4.44, "resistivity_times_mean_free_path_1e-16_ohm_m2": 10.9, "lowest_plasma_frequency_eV": 4.59, "highest_plasma_frequency_eV": 4.78, "resistivity_times_mean_free_path_along_best_axis_1e-16_ohm_m2": 10.3, "resistivity_times_mean_free_path_along_worst_axis_1e-16_ohm_m2": 12.4, "spin_polarisation_of_current_percent": 14}, "ground_state": {"method": "r²SCAN", "program": "dft", "energy_above_hull_meV_per_atom": 112, "magnetic_order": "ferromagnetic"}, "notes_on_the_results": {"notes": ["The plasma frequency is 4.59 eV in the ab plane and 4.78 along c, with a root mean square of 4.65.", "The resistivity times λ is 10.3 × 10⁻¹⁶ Ω m² in the ab plane and 12.4 along c, with a harmonic mean of 10.9.", "The mean plasma frequency is 3.51 eV for the majority spin and 3.05 eV for the minority spin, which add in squares. In these sums the two spins have 0.25 and 0.48 states per eV and atom, with root-mean-square velocities of 5.73 and 3.59 × 10⁵ m/s. With one relaxation time, the current's spin polarisation is 14%, in favour of the majority spin."]}, "run_times": {"this_property": ["r²SCAN single point with band energies, 3 runs (4 atoms, 3,072 k-points, spin-polarised): from 24 s (bands at 108 k-points) to 27 s (bands at 320 k-points) on 16 vCPUs (AMD EPYC), summing to 75 s.", "BoltzTraP2, band interpolation and Boltzmann transport, 2 runs (4 atoms): 11 s (7 bands, 108 irreducible k-points) and 14 s (8 bands, 264 irreducible k-points) on 4 vCPUs (AMD EPYC).", "Together these used 22 vCPU-minutes."]}}